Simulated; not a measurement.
{"formula": "Nb12WAl3", "space_group": "Pmmm", "property": "relaxed structure and formation energy", "method": {"name": "r²SCAN", "program": "dft", "known_error": "On alloys and other crystals with few anions or none in our tests, it missed measured formation enthalpies by 0.05 eV per atom and volumes by 1.5% on average. Its competing phases and elements may have used any of our builds. Put on one zero, their energies agreed within 0.13 meV per atom in nine of ten, but about one magnetic run in fifty ended in another state."}, "notes": ["A learned potential took the relaxation's first steps, and DFT finished it. No distortion of lower symmetry was looked for, except any that an order of spins or orbitals brings, so the crystal may be unstable against one.", "The values with spin–orbit coupling rest on a further run, with no atom moved. All the others leave it out.", "The hull is built from a list of measured and predicted phases of these elements, in the same method. Most of those were relaxed by a learned potential and then loosely by DFT, which in a few left the potential's cell as it was.", "In our tests the cohesive energies of 22 transition metals missed by 0.4 eV per atom on average, and a compound carries its elements' errors in proportion.", "The states at the Fermi level are averaged over about 0.1 eV.", "A label such as Nb1 counts that element's sites, in the structure's order.", "The formation energy is relative to bcc Nb, bcc W and fcc Al.", "Our list of phases has no other structure of this formula, so none was compared."], "structure": {"cell": {"a": 5.182, "b": 5.228, "c": 10.324}, "sites": [["Nb", "2i", 0.2547, 0, 0], ["Nb", "2j", 0.2575, 0, 0.5], ["Nb", "2r", 0, 0.5, 0.123], ["Nb", "2r", 0, 0.5, 0.3745], ["Nb", "4v", 0.5, 0.2547, 0.2492], ["W", "1f", 0.5, 0.5, 0], ["Al", "1h", 0.5, 0.5, 0.5], ["Al", "2q", 0, 0, 0.251]], "relaxed_in": "r²SCAN", "before_relaxation": {"source": "a calculated one from the Alexandria database", "space_group": "Pmmm", "cell": {"a": 5.214, "b": 5.242, "c": 10.374}, "sites": [["Nb", "2i", 0.2529, 0, 0], ["Nb", "2j", 0.2542, 0, 0.5], ["Nb", "2r", 0, 0.5, 0.1236], ["Nb", "2r", 0, 0.5, 0.3745], ["Nb", "4v", 0.5, 0.2529, 0.2493], ["W", "1f", 0.5, 0.5, 0], ["Al", "1h", 0.5, 0.5, 0.5], ["Al", "2q", 0, 0, 0.251]]}}, "values": {"formation_energy_eV_per_atom": -0.192, "energy_above_hull_meV_per_atom": 12, "cohesive_energy_eV_per_atom": 6.19, "band_gap_eV": 0.0, "states_at_fermi_level_per_eV_per_atom": 0.95, "unenhanced_sommerfeld_coefficient_mJ_per_K2_per_mol_of_atoms": 2.25, "density_g_per_cm3": 8.19, "volume_Å3_per_atom": 17.48, "magnetic_order": "none", "formation_energy_with_spin_orbit_eV_per_atom": -0.191, "band_gap_with_spin_orbit_eV": 0.0, "states_at_fermi_level_with_spin_orbit_per_eV_per_atom": 0.95, "dimensions_of_bonding": 3, "is_polar": false, "nearest_neighbours_Å": {"Nb–Nb": 2.51, "Nb–W": 2.87, "Nb–Al": 2.89}, "neighbours": {"Nb1 and Nb3": "10 Nb (2 at 2.54 to 2.64 and 8 at 3.16 to 3.19 Å), 2 W at 2.89 to 2.91 Å and 2 Al at 2.91 to 2.93 Å", "Nb2 and Nb4": "10 Nb (2 at 2.51 to 2.67 and 8 at 3.17 to 3.21 Å) and 4 Al at 2.90 to 2.91 Å", "Nb5": "10 Nb (2 at 2.57 to 2.66 and 8 at 3.16 to 3.17 Å), 1 W at 2.87 Å and 3 Al (1 at 2.89 and 2 at 2.91 Å)", "W": "12 Nb (4 at 2.87, 4 at 2.89 and 4 at 2.91 Å) [icosahedron]", "Al1 and Al2": "12 Nb at 2.89 to 2.93 Å [icosahedron]"}, "lowest_mixture_of_other_formulas": [{"formula": "Nb2Al", "space_group": "P4_2/mnm", "share_of_atoms": 0.562, "formation_energy_eV_per_atom": -0.349, "structure_is_from": "the Materials Project"}, {"formula": "Nb", "share_of_atoms": 0.312}, {"formula": "NbW", "space_group": "Fd-3m", "share_of_atoms": 0.125, "formation_energy_eV_per_atom": -0.058, "structure_is_from": "OQMD"}], "energy_above_that_mixture_meV_per_atom": 12}, "notes_on_the_results": {"notes": ["No lower state came from starting with parallel or opposed spins."]}, "run_times": {"relaxation_and_ground_state": ["The learned potential PET-MAD, first guess at the structure, which DFT may not use (16 atoms): 12 s on 4 vCPUs (AMD EPYC).", "r²SCAN single point, 2 runs (16 atoms): 16 s (144 k-points, light settings) and 20 s (36 k-points, spin-polarised) on 4 vCPUs (AMD EPYC).", "r²SCAN single point, 21 runs (16 atoms): from 10 s to 26 s (both of those: 144 k-points, spin-polarised, light settings) on 16 vCPUs (AMD EPYC), summing to 4.5 min.", "r²SCAN relaxation, 2 runs (16 atoms): 17 s (144 k-points, 7 steps) and 20 s (320 k-points, 5 steps) on 16 vCPUs (AMD EPYC).", "r²SCAN single point with band energies (16 atoms, 180 k-points, bands at 170 k-points): 15 s on 16 vCPUs (AMD EPYC).", "r²SCAN single point with density of states (16 atoms, 64 k-points, 512-point k-mesh for the density of states): 14 s on 16 vCPUs (AMD EPYC).", "r²SCAN+SOC single point with density of states (16 atoms, 64 k-points, 512-point k-mesh for the density of states): 43 s on 16 vCPUs (AMD EPYC).", "Together these used 1.7 vCPU-hours."]}}